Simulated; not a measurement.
{"formula": "InGeNbO6", "space_group": "P4_2nm", "property": "lattice thermal conductivity", "of": {"temperature_K": 600}, "method": {"name": "the phonons' Boltzmann equation with three-phonon, four-phonon and isotope scattering, and wave-like tunnelling between branches, on forces from r²SCAN", "program": "The DFT code, phono3py 4.13 and FourPhonon 1.3, with our own scripts for the force constants", "known_error": "In our test of r²SCAN near 300 K on 7 crystals with such strongly damped phonons, it was typically a factor of 1.4 from the measured value, and mostly too low."}, "notes": ["The crystal is taken as perfectly ordered, and any mixing of its elements on one kind of site, as in a solid solution, would usually lower the conductivity, and greatly if their masses differ widely.", "The conductivity is a mean over directions, for the perfect lattice as it is at 0 K, whether or not that survives to this temperature.", "The force constants were fitted to the forces in 78 randomly displaced supercells, with Born charges found by perturbation theory with r²SCAN.", "The strongest bonds set the cubic forces' share, which says little of a loosely held atom.", "The carriers' medians are weighted by the heat that each mode carries, and that of the free path needn't be the product of the other two. These medians follow whichever modes still carry the heat, so more scattering can raise them.", "Branches are counted from the lowest at each wavevector.", "The phonons' mesh has 405 wavevectors, and a listed mode's share of the heat is that of all its equivalent wavevectors together. The modes nearest Γ also stand for the longer waves that the mesh misses, so their shares, and those of the lowest frequencies, depend on the mesh.", "Tunnelling between branches is in the conductivity, and is left out of the shares of the heat and of the medians.", "Wavevectors q are in the reciprocal axes of the conventional cell.", "The remaining notes are on the crystal's structure and ground state.", "The gap in r²SCAN is typically 20 to 30% too narrow, by our tests."], "caution": "Some of these results are doubtful; see the notes after them.", "structure": {"cell": {"a": 4.687, "c": 9.209}, "sites": [["In", "2a", 0, 0, 0], ["Ge", "2a", 0, 0, 0.3312], ["Nb", "2a", 0, 0, 0.6699], ["O", "4c", 0.1794, 0.1794, 0.4915], ["O", "4c", 0.1988, 0.1988, 0.1831], ["O", "4c", 0.2131, 0.2131, 0.8165]], "relaxed_in": "r²SCAN", "starting_structure": "a calculated one from the Alexandria database"}, "values": {"conductivity_W_per_m_K": 5.5, "conductivity_by_axis_W_per_m_K": {"a": 5.5, "b": 5.5, "c": 5.5}, "isotopically_pure_conductivity_W_per_m_K": 5.5, "conductivity_in_100_nm_grains_W_per_m_K": 4.4, "conductivity_by_axis_within_one_100_nm_grain_W_per_m_K": {"a": 4.5, "b": 4.5, "c": 4.2}, "frequency_below_which_heat_is_carried_in_100_nm_grains_cm-1": {"50%": 96, "90%": 252}, "percent_of_heat_by_the_lowest_three_branches_in_100_nm_grains": 53, "lattice_thermal_diffusivity_mm2_per_s": 1.6, "isochoric_heat_capacity_MJ_per_m3_K": 3.38, "heat_carriers": {"median_free_path_nm": 17, "median_speed_km_per_s": 3.5, "median_lifetime_ps": 4.2, "percent_of_heat_capacity_that_carries_half_the_heat": 0.83}, "frequency_below_which_heat_is_carried_cm-1": {"50%": 80, "90%": 228}, "percent_of_heat_by_frequency_cm-1": {"0 to 50": 20, "50 to 100": 42, "100 to 150": 19, "150 to 200": 6, "200 to 250": 5, "250 to 300": 2, "300 to 350": 2, "over 350": 4}, "percent_of_heat_by_branch": {"1": 25, "2": 19, "3": 19, "4": 5, "5": 3, "6": 3, "7 to 54": 26}, "modes_that_carry_the_most_heat": [{"branch": 3, "at": "q = (0, 0, 1/5)", "equivalent_wavevectors": 2, "frequency_cm-1": 62, "speed_km_per_s": 8.4, "lifetime_ps": 20, "percent_of_heat": 5.4}, {"branch": 3, "at": "q = (1/9, 0, 0)", "equivalent_wavevectors": 4, "frequency_cm-1": 53, "speed_km_per_s": 6.5, "lifetime_ps": 12, "percent_of_heat": 4.4}, {"branch": 1, "at": "q = (1/9, 0, 0)", "equivalent_wavevectors": 4, "frequency_cm-1": 29, "speed_km_per_s": 3.6, "lifetime_ps": 40, "percent_of_heat": 4.4}, {"branch": 1, "at": "q = (1/9, 0, 1/5)", "equivalent_wavevectors": 8, "frequency_cm-1": 42, "speed_km_per_s": 3.8, "lifetime_ps": 19, "percent_of_heat": 3.8}, {"branch": 3, "at": "q = (1/9, 0, 1/5)", "equivalent_wavevectors": 8, "frequency_cm-1": 78, "speed_km_per_s": 6.2, "lifetime_ps": 5.7, "percent_of_heat": 3.1}, {"branch": 2, "at": "q = (1/9, 0, 1/5)", "equivalent_wavevectors": 8, "frequency_cm-1": 51, "speed_km_per_s": 4.8, "lifetime_ps": 8.8, "percent_of_heat": 2.8}, {"branch": 2, "at": "q = (1/9, 0, 0)", "equivalent_wavevectors": 4, "frequency_cm-1": 45, "speed_km_per_s": 5.5, "lifetime_ps": 9.1, "percent_of_heat": 2.4}, {"branch": 2, "at": "q = (1/9, 1/9, 1/5)", "equivalent_wavevectors": 8, "frequency_cm-1": 60, "speed_km_per_s": 4.5, "lifetime_ps": 9.0, "percent_of_heat": 2.3}], "heat_capacity_weighted_anharmonic_linewidth_percent_of_frequency": 4.4, "cubic_forces_at_classical_thermal_displacements_percent_of_harmonic": 19, "four_phonon_percent_of_heat_carrying_phonons_scattering": 8, "tunnelling_percent_of_conductivity": 17}, "ground_state": {"method": "r²SCAN", "program": "dft", "energy_above_hull_meV_per_atom": 67, "magnetic_order": "none"}, "notes_on_the_results": {"notes": ["The conductivity would be 7% higher without four-phonon scattering, and unchanged in the relaxation-time approximation.", "Our own correction for the longest sound waves, which phono3py's mesh samples poorly, gives 12% of the conductivity.", "The grains' walls are taken to scatter every phonon. The conductivity in grains includes 0.97 W/(m K) of tunnelling, which was calculated again with the walls' scattering added to the modes' widths. The values by axis within one grain include tunnelling.", "Tunnelling isn't calculated again for the mean values without four-phonon scattering and with one isotope of each element, but is held at 0.96 W/(m K).", "By the fitted force constants, the lowest optical mode at Γ is 87 cm⁻¹, moving the atoms mostly perpendicular to c, with 46% of its kinetic energy on In and 41% on Nb; and the lowest mode of the waves that double the cell, at Z, is 55 cm⁻¹, moving the atoms mostly perpendicular to c, with 31% of its kinetic energy on Nb, 28% on In, 21% on Ge and 19% on O. A mode can be low because its atoms are heavy, so these shares needn't show which atom is held most loosely.", "At 600 K its phonons are strongly damped. Heat then also shifts their frequencies, which is left out, and can change the value by a third or more.", "A separate calculation of its harmonic spectrum, by frozen waves, found no imaginary mode at its own wavevectors."]}, "run_times": {"this_property": ["Drawing of randomly displaced supercells: 3 s on 4 vCPUs (Intel Xeon).", "r²SCAN single point, 22 runs: from 20 s (54 atoms, 2×2×2 k-mesh) to 31 s (72 atoms, 4 k-points) on 4 vCPUs, summing to 10 min.", "r²SCAN single point, 60 runs: from 5 s (54 atoms, 12 k-points) to 33 s (90 atoms, 8 k-points) on 16 vCPUs, summing to 14 min.", "r²SCAN DFPT permittivity and Born charges with their ground state (18 atoms, 64 k-points, further k-points of its own for the field's response): 25 s on 16 vCPUs (Intel Xeon).", "phono3py and FourPhonon, phonon Boltzmann transport with three-phonon scattering and randomly sampled four-phonon processes, after a fit of force constants to given forces (18 atoms, 405 three-phonon q-points): 2.6 min on 16 vCPUs (AMD EPYC).", "Together these used 5.3 vCPU-hours."]}}